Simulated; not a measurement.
{"formula": "Ba3Mn2O6", "space_group": "I4/mmm", "property": "relaxed structure and formation energy", "method": {"name": "r²SCAN+U (U = 1.7 eV on Mn)", "program": "dft", "known_error": "On oxides and halides with a U in our tests, it missed measured formation enthalpies by 0.03 eV per atom and volumes by 1% on average. Its competing phases and elements may have used one too. Put on one zero, their energies agreed within 0.13 meV per atom in nine of ten, but about one magnetic run in fifty ended in another state."}, "notes": ["A learned potential took the relaxation's first steps, and DFT finished it. No distortion of lower symmetry was looked for, except any that an order of spins or orbitals brings, so the crystal may be unstable against one.", "The hull is built from a list of measured and predicted phases of these elements, in the same method. Most of those were relaxed by a learned potential and then loosely by DFT, which in a few left the potential's cell as it was.", "The energies of the metals with a U, and of O₂, F₂ and Cl₂, each have a shift that is fitted to measured formation enthalpies.", "The states at the Fermi level are averaged over about 0.1 eV.", "A label such as Ba1 counts that element's sites, in the structure's order.", "The formation energy is relative to bcc Ba, Mn's fitted energy and O₂'s fitted energy.", "Our list of phases has no other structure of this formula, so none was compared.", "r²SCAN+U can choose the wrong magnetic order, or give one to a crystal that really has none."], "caution": "Some of these results are doubtful; see the notes after them.", "structure": {"cell": {"a": 3.948, "c": 21.745}, "sites": [["Ba", "2a", 0, 0, 0], ["Ba", "4e", 0, 0, 0.1831], ["Mn", "4e", 0, 0, 0.3995], ["O", "4e", 0, 0, 0.3084], ["O", "8g", 0, 0.5, 0.0872]], "relaxed_in": "r²SCAN+U (U = 1.7 eV on Mn)", "before_relaxation": {"source": "a calculated one from the Alexandria database", "space_group": "I4/mmm", "cell": {"a": 4.033, "c": 21.923}, "sites": [["Ba", "2a", 0, 0, 0], ["Ba", "4e", 0, 0, 0.1825], ["Mn", "4e", 0, 0, 0.3986], ["O", "4e", 0, 0, 0.3071], ["O", "8g", 0, 0.5, 0.0868]]}}, "values": {"formation_energy_eV_per_atom": -2.576, "energy_above_hull_meV_per_atom": 56, "band_gap_eV": 0.0, "states_at_fermi_level_per_eV_per_atom": 0.15, "unenhanced_sommerfeld_coefficient_mJ_per_K2_per_mol_of_atoms": 0.36, "density_g_per_cm3": 6.05, "volume_Å3_per_atom": 15.4, "magnetic_order": "antiferromagnetic", "kind_of_order_is_decided_in_this_method": false, "net_moment_μB_per_formula_unit": 0.0, "dimensions_of_bonding": 3, "is_polar": false, "nearest_neighbours_Å": {"Mn–O": 1.98, "Ba–O": 2.72}, "neighbours": {"Ba1": "8 O at 2.74 Å [distorted BaO₈ cube]", "Ba2": "9 O (1 at 2.72, 4 at 2.80 and 4 at 2.87 Å)", "Mn": "5 O (1 at 1.98 and 4 at 2.00 Å) [MnO₅ square pyramid]", "O1": "1 Mn at 1.98 Å and 5 Ba (1 at 2.72 and 4 at 2.80 Å)", "O2": "2 Mn at 2.00 Å (163° apart) and 4 Ba (2 at 2.74 and 2 at 2.87 Å)"}, "shortest_distances_of_other_pairs_Å": {"Ba–Mn": 3.32, "Ba–Ba": 3.95, "Mn–Mn": 3.95}, "lowest_mixture_of_other_formulas": [{"formula": "Ba4Mn2O7", "space_group": "Cmce", "share_of_atoms": 0.591, "formation_energy_eV_per_atom": -2.684, "structure_is_by_analogy": true}, {"formula": "Ba2Mn2O5", "space_group": "Ama2", "share_of_atoms": 0.409, "formation_energy_eV_per_atom": -2.559, "structure_is_from": "our own calculations"}], "energy_above_that_mixture_meV_per_atom": 56}, "notes_on_the_results": {"notes": ["Through its 8 O, Ba1 shares faces with 2 Ba, edges with 4 Ba and 8 Mn, and corners with 8 Ba. Through its 9 O, Ba2 shares faces with 5 Ba and 4 Mn, edges with 4 Ba, and corners with 8 Ba and 1 Mn. Through its 5 O, Mn shares faces with 4 Ba, edges with 4 Ba, and corners with 1 Ba and 4 Mn (Mn–O–Mn 163°).", "The Mn ions lie on a symmetry axis and, by a rough count from the net moment, may have their d level partly filled, and no run started from a Jahn–Teller distortion that alternates from ion to ion. So r²SCAN+U could have missed a gap that needs such a distortion, or an order of the orbitals or charges.", "Occupations of the d shells' natural orbitals, out of 1 for each spin, with U = 1.7 eV on Mn: Mn, majority 1.00, 0.99 × 2, 0.92, 0.58 and minority 0.20, 0.17, 0.09 × 3.", "The electrons with a U may settle in several states, and this is the lowest that a search found in this cell.", "It has no gap, as the valence and conduction bands overlap, by at least 0.45 eV.", "The crystal comes out as a metal with its U, which suits insulators: a U favours moments, and an order of charges or orbitals that would open a gap can be missed."]}, "run_times": {"relaxation_and_ground_state": ["The learned potential PET-OMat, first guess at the structure, which DFT may not use (11 atoms): 10 s on 4 vCPUs (Intel Xeon).", "r²SCAN+U single point, 9 runs (spin-polarised): from 12 s (11 atoms, 64 k-points) to 22 s (22 atoms, 72 k-points, light settings) on 4 vCPUs (AMD EPYC), summing to 2.5 min.", "r²SCAN+U single point, 8 runs (spin-polarised): from 10 s (22 atoms, 72 k-points, light settings) to 31 s (22 atoms, 400 k-points) on 16 vCPUs (AMD EPYC), summing to 2.3 min.", "r²SCAN+U search for the lowest filling of the orbitals, 2 runs (spin-polarised, light settings): 19 s (11 atoms, 25 k-points) and 19 s (22 atoms, 16 k-points) on 4 vCPUs (AMD EPYC).", "r²SCAN+U relaxation, 3 runs (spin-polarised): from 14 s (11 atoms, 256 k-points, 6 steps) to 42 s (22 atoms, 400 k-points, 5 steps) on 16 vCPUs (AMD EPYC), summing to 73 s.", "r²SCAN+U single point with band energies, 3 runs (22 atoms, 400 k-points, spin-polarised): from 29 s (bands at 19 k-points) to 75 s (bands at 255 k-points) on 16 vCPUs (AMD EPYC), summing to 2.6 min.", "Together these used 1.9 vCPU-hours."]}}